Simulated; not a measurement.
{"fragment": "SiF3N(CH3)2", "formula": "SiC2H6NF3", "face": "TaSi₂(10-12)", "about": "Part of a network of reactions for the thermal atomic layer deposition of TaSi2 on itself. The slab was cut from the crystal at rev-vdW-DF2's lattice (a = 4.800, c = 6.586 Å), and is 7.6 Å thick, with its lowest 52% of atoms held and Si outermost. In rev-vdW-DF2 it had the lowest surface energy of 24 endings of 6 low-index faces that aren't polar, each in its smallest cell, at chemical potentials midway between those of the film's equilibria with its two neighbouring solids. In rev-vdW-DF2's tests of this slab with Cl, CO and an adatom, a finer k-mesh than the energies' moved an energy of adsorption by up to 0.009 eV (0.6%), a wider cell (where the site was the same) by 0.01 eV (0.7%), and more held layers by 0.06 eV (3.8%), where the percentages are of those energies' mean size.", "method": "Plane-wave PAW DFT. rev-vdW-DF2 made the structures and vibrations, from starts that learned potentials proposed, and r²SCAN+rVV10, optB88-vdW and RPBE are single points on those structures. optB88-vdW is close kin to rev-vdW-DF2, so their agreement shows little, and RPBE has no dispersion, so it binds large fragments too weakly. A star marks what is adsorbed. Each fragment is alone in its cell on a clean face, where a film that grows is crowded and rough. Energies are electronic, with no zero-point energy unless they say so. The slab is Ta27Si60, with its lowest 45 atoms held, in a cell of 1.53 nm² by 25 Å, with a dipole correction. Its k-mesh is 2×2 shifted for structures and 3×3 shifted for energies, which are extrapolated from a Gaussian smearing of 0.2 eV. Each energy had a search for lower electronic states. rev-vdW-DF2's also tested for a magnet, and the other methods have spin only where it found one. Free molecules and solids were relaxed in rev-vdW-DF2 too, in cells and meshes of their own, and each method has one cutoff for them and the slab. Atoms count as bonded within 1.22 times the sum of their covalent radii plus 0.1 Å, and hollows of different stacking aren't told apart. Wavenumbers are with the slab held still, so by the reduced mass the stretch of a bond to one of its atoms is too low, by up to about half where that atom is much the lighter.", "search": "The learned potential PET-MAD relaxed 112 starts, which were made by bringing the free molecule down onto the face, so a form that lies behind a barrier isn't among them. It then tried 96 changes to the lowest. Another learned potential relaxed 144 more starts. DFT relaxed 5 of the proposed structures.", "known_errors": ["Against 9 binding energies of H, O and small molecules on Ru, Rh and Ir, derived from measurements, the mean absolute error was 0.33 eV (29% of the mean size) in rev-vdW-DF2, 0.49 (43%) in r²SCAN+rVV10, 0.33 (29%) in optB88-vdW and 0.29 (25%) in RPBE. In rev-vdW-DF2, all of them were too strong. RPBE's error is mostly that of NH₃ and two alkanes, which it binds too weakly or not at all. In rev-vdW-DF2, 7 differences between them of over 0.2 eV (0.61 on average) were 25% off, and 100% had the right sign. So rev-vdW-DF2 missed our pass mark (0.2 eV and 25%, with differences under 50% off and 85% right in sign). Trends between faces are barely tested. No measured case had a halogen, a precursor or a large ligand, or was on Mo or a compound.", "A random 75 early fragments were searched again, about three times as hard and from another seed. In rev-vdW-DF2 that found a state over 0.1 eV lower (3% of a mean formation energy) in 6 of them, by at most 0.8 eV. The larger ones among them had had about 50 to 65 starts on PET-MAD, where later ones have 112."], "adsorption_energy_eV": {"reaction": "SiF3N(CH3)2(g) → SiF3N(CH3)2*", "rev-vdW-DF2": -0.58, "r²SCAN+rVV10": -0.64, "optB88-vdW": -0.67, "RPBE": 0.3, "range": "0.97 eV, 177% of their mean size (0.09 eV without RPBE)", "signs": "differ, but only by RPBE's"}, "formation_energy_eV": {"reaction": "2 CH4(g) + NH3(g) + SiH4(g) + 3 HF(g) → SiF3N(CH3)2* + 6 H2(g)", "rev-vdW-DF2": -3.15, "r²SCAN+rVV10": -3.3, "optB88-vdW": -3.45, "RPBE": -1.34, "range": "2.11 eV, 75% of their mean size (0.30 eV without RPBE)", "signs": "agree"}, "desorption": {"about": "Whole, by detailed balance with an ideal gas, assuming that every collision sticks with no barrier, on 15 sites a nm². It may react sooner. The adsorbate's atoms vibrate harmonically on a rigid slab, with imaginary modes and those under 50 cm⁻¹ raised to that, which understates the entropy of what is loosely bound.", "°C": [200, 300, 400], "rev-vdW-DF2_zero_point_change_on_adsorbing_eV": 0.03, "free_energy_of_adsorption_at_10_Pa_eV": {"rev-vdW-DF2": [0.73, 0.99, 1.24], "r²SCAN+rVV10": [0.67, 0.93, 1.18], "optB88-vdW": [0.64, 0.9, 1.16]}, "log10_rate_constant_per_s": {"rev-vdW-DF2": [11.6, 12.5, 13.1], "r²SCAN+rVV10": [11.0, 12.0, 12.6], "optB88-vdW": [10.7, 11.7, 12.4], "range": [0.9, 0.8, 0.7]}, "unbound_at_this_structure_or_too_weakly_bound_for_a_rate_in": ["RPBE"]}, "in_rev-vdW-DF2": {"bonded": "no bond to the slab", "bonds_to_the_slab_Å": "none, and the nearest contact is 2.48 Å", "own_bonds_Å": {"C1–N5": 1.48, "N5–C6": 1.48, "N5–Si10": 1.73, "Si10–F11": 1.59, "Si10–F12": 1.58, "Si10–F13": 1.58}, "bader_charge_e": 0.0, "bader_charges_e": {"C1": 0.28, "N5": -1.44, "C6": 0.28, "Si10": 3.25, "F11": -0.84, "F12": -0.85, "F13": -0.85}, "work_function_eV": {"clean": 4.94, "with_it": 4.44}, "largest_move_of_a_slab_atom_Å": 0.1, "wavenumbers_cm-1": "18 38 48 53 60 68 157 176 195 236 238 272 276 316 380 398 408 638 827 935 938 970 1023 1079 1110 1137 1242 1391 1416 1425 1439 1441 1457 2908 2913 2971 2973 3020 3022", "poses_and_their_eV_above_it_on_the_structures_mesh": [["no bond to the slab", 0.0], ["no bond to the slab", 0.02], ["no bond to the slab", 0.1]], "structure_Å": "C1 0.00 0.00 2.84; H2 -0.69 0.68 2.31; H3 -0.14 0.11 3.92; H4 -0.24 -1.03 2.54; N5 1.39 0.34 2.44; C6 1.72 1.74 2.81; H7 1.06 2.42 2.24; H8 1.57 1.91 3.89; H9 2.76 1.97 2.54; Si10 2.58 -0.81 2.95; F11 2.74 -0.82 4.53; F12 2.12 -2.26 2.51; F13 3.98 -0.44 2.34"}, "run_times": ["a search for a fragment's poses with the learned potential PET-MAD (100 atoms): 1,526 s on 16 vCPUs (Intel Xeon).", "relaxations with a learned potential, and not DFT (100 atoms): 46 s on one shared H100.", "rev-vdW-DF2 relaxation of a slab, 6 runs (87 to 100 atoms): 36 to 1,528 s each on 16 vCPUs (AMD EPYC, Intel Xeon).", "rev-vdW-DF2 single point on a slab, with a search for lower electronic states, 3 runs (87 to 100 atoms): 24 to 443 s each on 16 vCPUs (AMD EPYC).", "r²SCAN+rVV10 single point on a slab, with a search for lower electronic states, 2 runs (87 to 100 atoms): 135 to 236 s each on 16 vCPUs (AMD EPYC).", "optB88-vdW single point on a slab, with a search for lower electronic states, 2 runs (87 to 100 atoms): 43 to 98 s each on 16 vCPUs (AMD EPYC).", "RPBE single point on a slab, with a search for lower electronic states, 2 runs (87 to 100 atoms): 48 to 189 s each on 16 vCPUs (AMD EPYC, Intel Xeon).", "rev-vdW-DF2 force constants of an adsorbate by finite differences in the DFT code, 3 runs (100 atoms): 577 to 1,255 s each on 16 vCPUs (AMD EPYC, Intel Xeon)."]}